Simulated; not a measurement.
{"formula": "LuYO2(O2)", "space_group": "Cm", "property": "point defect", "of": {"defect": "Cl on O's site", "site": ["O", "2a", 0.5872, 0, 0.7842]}, "method": {"name": "r²SCAN supercell at one k-point, searched from several starting structures in PBEsol, corrected for its size, and set against HSE06's band edges", "program": "VASP 6.6.1, with our DFT code for the band edges and the permittivity, and pydefect 0.10.1 for the correction"}, "notes": ["The remaining notes are on the crystal's structure and ground state.", "The gap in r²SCAN is typically 20 to 30% too narrow, by our tests."], "caution": "Some of these results are doubtful; see the notes after them.", "structure": {"cell": {"a": 6.77, "b": 3.65, "c": 6.103, "beta": 96.04}, "sites": [["Lu", "2a", 0, 0, 0], ["Y", "2a", 0.3635, 0, 0.457], ["O", "2a", 0.0346, 0, 0.3693], ["O", "2a", 0.327, 0, 0.0773], ["O", "2a", 0.5872, 0, 0.7842], ["O", "2a", 0.7745, 0, 0.6817]], "relaxed_in": "r²SCAN", "starting_structure": "a calculated one from the Alexandria database"}, "values": {"host_band_gap_eV": 5.85, "stable_charges": [1, 0, -1], "transition_levels": [{"charges": "+1/0", "above_valence_band_eV": 2.24, "below_conduction_band_eV": 3.61}, {"charges": "0/-1", "above_valence_band_eV": 2.65, "below_conduction_band_eV": 3.2}], "formation_energy_with_fermi_level_at_valence_band_top_eV": {"+1": 1.71, "0": 3.95, "-1": 6.6}, "formation_energy_with_fermi_level_in_mid_gap_eV": 3.68, "growth_for_these_energies": {"chemical_potentials_from_elements_at_0_K_eV": {"Cl": -1.2, "O": 0.0}, "in_equilibrium_with": ["the phases into which the crystal would decompose, in its place", "Cl₂ gas at 1000 K and 1 bar"]}, "unpaired_electrons": {"+1": 0, "0": 1, "-1": 0}, "capture_of_a_carrier": {"charge_before": 0, "captures": "electron", "zero_phonon_line_eV": 3.2, "relaxation_energy_eV": 1.49, "mean_phonon_energy_meV": 51, "huang_rhys_factor": 29.0, "classical_barrier_to_nonradiative_capture_eV": 0.49, "emission_peak_if_radiative_eV": 1.71, "emission_width_at_300_K_eV": 0.75}}, "ground_state": {"method": "r²SCAN", "program": "our DFT code", "energy_above_hull_meV_per_atom": 17, "magnetic_order": "none"}, "notes_on_the_results": {"notes": ["Charges from +1 to −1 were calculated, in a supercell of 66 atoms whose images lie 9.5 Å apart. There, at one mean-value k-point, away from Γ, VASP relaxed 13 defect structures with PBEsol, and then, with r²SCAN, the best at each charge that the defect held. A relaxation stops, often at its first step in the second functional, once it is predicted to gain under 4 meV more in the first or 8 meV in the second, and that gain is counted. One that runs out of steps may have up to 50 meV left. The size correction (after Kumagai and Oba) uses a static permittivity of 10.4 to 11.6 by axis. Of three sites it is on the one that is lowest at a charge of +1, by 0.10 and 0.45 eV in PBEsol. Its other charges were started only there, and on another site its levels may differ. Of the four sites that O has, only three were calculated.", "Aligned by the mean electrostatic potential, HSE06's valence-band top lies 0.90 eV below r²SCAN's, and its conduction-band bottom 0.61 eV above r²SCAN's, whose gap is 4.35 eV with the supercell's settings. Unless it is said below, a deep level stays put while those edges move, so its depth changes by that edge's shift.", "At a charge of +1, it has 1 O at 1.64 Å, where O had 1 O at 1.47 Å. At a charge of 0, with one unpaired electron and 77% of the atoms' spin on one O and one Cl, it has 1 O at 2.11 Å and 2 Lu at 2.53 Å, where O had 1 O at 1.47 Å and 2 Lu at 2.36 Å, and one O atom has moved 0.7 Å away from the defect's site. At a charge of −1, it has 6 O at 2.45 to 2.98 Å, 3 Lu at 2.56 to 2.87 Å and 1 Y at 2.56 Å, where O had 6 O at 1.47 to 2.92 Å, 3 Lu at 2.36 to 2.96 Å and 1 Y at 2.38 Å, and one O atom has moved 1.2 Å away from the defect's site.", "By these energies the crystal can't form from O₂ at 1000 K and 1 bar (−1.10 eV for O), so, of the growths that its competing phases allow, the one that needs the least of that gas is taken, whether or not it is the best. These energies put the crystal 14 meV per atom above its competing phases of other formulas, which is within the functional's error, so it is taken as level with them, which narrows the chemical potentials' range or fixes them.", "At a charge of 0 the defect can capture an electron from the conduction-band bottom, which frees 3.20 eV. The atoms then move, by 3.8 amu^½ Å in mass-weighted distance, and give 1.49 eV to phonons, so the emission peaks at 1.71 eV. Of that relaxation, 0.35 eV is the correction for the cell's size, mostly for the ions' polarisation beyond it. The motion and its forces are only those within the cell. By the forces that set off that motion, the phonons' mean energy is 51 meV, and so the Huang–Rhys factor is 29. That makes the band 0.65 eV wide at half its height in the cold, and 0.75 eV at 300 K. The two states' parabolas cross 0.49 eV up, which is the classical barrier to capture without light. Any error in HSE06's gap passes into these energies. Stiff modes rule the phonons' mean energy, so the Huang–Rhys factor is a lower bound. The electron is taken from its band's edge, though by this method it first traps itself in this crystal, by 2.76 eV, which would lower the zero-phonon line by as much. In our tests in GaN, this method's emission peaks were 0.15 to 0.9 eV too low.", "Only the nearest neighbours are listed, so longer bonds may be left out. HSE06 often makes so wide a gap too narrow, by a few tenths of an eV or, in the widest, by over 2 eV, so levels may lie further from one edge or both than is given, and one just inside the true gap may be missed. The edges' error also passes into the formation energies of charged states, and of those with a shallow or localised carrier."], "on_the_method": {"known_error": "Twenty donors' levels were 0.15 eV from measured ones on average, but the seven deeper than 0.1 eV were 0.4 off and the worst 1.4; formation energies were 0.5 eV off for Schottky and Frenkel pairs, nearly all in halides, and a like calculation of neutral oxygen vacancies was 0.8 eV off."}}, "run_times": {"this_property": ["Our DFT code, r²SCAN single point (6 atoms, 128 k-points): 10 s on 4 vCPUs (Intel Xeon Platinum 8488C).", "Our DFT code, HSE06 single point with band energies (6 atoms, 75 k-points, bands at 8 k-points): 32 s on 16 vCPUs (AMD EPYC).", "Our DFT code, r²SCAN single point with band energies (6 atoms, 256 k-points, bands at 4 k-points): 7 s on 4 vCPUs (Intel Xeon 6975P-C).", "Our DFT code, r²SCAN DFPT Γ-point phonons, permittivity and Born charges with their ground state (6 atoms, 128 k-points, further k-points of its own for the field's response): 22 s on 4 vCPUs (Intel Xeon 6975P-C).", "pydefect, finite-size charge corrections, 14 runs: 2 to 3 s each on 4 vCPUs (AMD EPYC), summing to 32 s.", "Its runs, timed or not, include those on the perfect crystal, and any on an element, but not those behind its hull of competing phases."]}}